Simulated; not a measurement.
{"formula": "SrAuZn3", "space_group": "I4mm", "property": "orbital make-up of the electronic states", "method": {"name": "r²SCAN, with Löwdin's projections of the states", "program": "our DFT code", "known_error": "In our tests on 61 crystals, our DFT code and VASP agreed within 0.05 eV on a centre and 1 point on a share nine times in ten, but another choice of orbitals often changes a share by 10 to 60% of itself, and typically moves a centre by 0.1 eV, or by 0.3 for an early metal's d and 0.7 for a metal's p."}, "notes": ["Our DFT code projects the states on free atoms' orbitals, made orthogonal by Löwdin's method, and our own script averages over energy, so counts and shares are approximate.", "A shell's centre is the mean energy of the middle 80% of its filled states, over all its element's atoms, and its marks are the means around their 10% and 90% points. Its count includes its share of the bonds, so a formally empty shell has one too.", "In our tests against measurement (in arXiv:1505.05245 and arXiv:2007.11150), r²SCAN put the d states of Zn and Cd 1.6 to 3.2 eV too high.", "Energies are from the Fermi level, and states are counted down to −12 eV, or −17 for Zn 3d. A shell may have gaps between its marks, so its centre is a mean and needn't be a level. Weight in a distant band can pull a mark far out, and the centre too.", "Densities of states are of both spins, and are converged to about 5%, except beside narrow peaks and in dips. Those at the Fermi level are averaged over about 0.1 eV, so beside a steep edge they take in its tail.", "The empty d shell of Sr is projected on for the shares, and not for the counts.", "The d shell of Sr is wide enough to take in part of the neighbours' states, so its weight at the Fermi level can be too high.", "These states are calculated without spin–orbit coupling, which would split Au 5d."], "caution": "Some of these results are doubtful; see the notes after them.", "values": {"filled_shells": {"Au 5d": {"electrons_per_atom": 9.8, "centre_eV": -4.89, "lower_mark_eV": -6.2, "upper_mark_eV": -4.1}, "Zn 3d": {"electrons_per_atom": 10.0, "centre_eV": -7.48, "lower_mark_eV": -7.9, "upper_mark_eV": -6.9}}, "states_at_the_fermi_level_per_eV_per_atom": 0.5, "mean_states_per_eV_per_atom_in_ranges_from_the_fermi_level": {"−1.5 to 0 eV": 0.36, "−0.3 to 0 eV": 0.47, "0 to 0.3 eV": 0.53, "0 to 1.5 eV": 0.42}, "shares_at_the_fermi_level_percent": {"Sr 4d": 34, "Au 5d": 2, "Zn 3d": 1, "the rest": 63}, "states_at_the_fermi_level_per_eV_per_atom_of_its_element": {"Sr 4d": 0.84, "Au 5d": 0.058, "Zn 3d": 0.006}}, "structure": {"cell": {"a": 4.332, "c": 10.983}, "sites": [["Sr", "2a", 0, 0, 0], ["Au", "2a", 0, 0, 0.3855], ["Zn", "2a", 0, 0, 0.6227], ["Zn", "4b", 0, 0.5, 0.2479]], "relaxed_in": "r²SCAN", "starting_structure": "a calculated one from the Alexandria database"}, "ground_state": {"method": "r²SCAN", "program": "our DFT code", "energy_above_hull_meV_per_atom": 33, "magnetic_order": "none"}, "notes_on_the_results": {"notes": ["Within 1.5 eV of the Fermi level the density of states, per eV and atom and averaged over about 0.1 eV, is highest (0.53) at +0.20 eV. Within 1.5 eV of the Fermi level it is lowest (0.28) at the lower end of that range.", "The rest of the states lies in shells that aren't named, such as most elements' outer s, or in no orbital, as between the atoms. At the Fermi level it is so large that the named shells are a poor description. Most metals' empty p shells aren't projected on, so their neighbours' counts and shares take in part of that weight."]}, "run_times": {"this_property": ["Our DFT code, r²SCAN single point with density of states, 2 runs (5 atoms, 9×9×9 k-mesh, 16×16×16 k-mesh for the density of states): 50 to 54 s each on 4 vCPUs (AMD EPYC).", "Of these, the runs added for the analysis of the shells (methods run: r²SCAN) used 3.6 vCPU-minutes.", "Of these, the runs added for the analysis of the Fermi level (methods run: r²SCAN) used 3.3 vCPU-minutes.", "A calculation may also rest on runs that weren't added for it."]}}